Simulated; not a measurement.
{"formula": "Pu2Br5", "space_group": "P2_1/m", "property": "band gap", "method": {"name": "HSE06, without phonons or spin–orbit coupling", "program": "dft", "known_error": "We have no test on such magnets, and in our tests on four magnetic dioxides of actinides HSE06 missed the measured gap by 0.3 eV on average."}, "notes": ["The least direct gap is taken within one spin.", "HSE06's band edges were sought on its k-mesh, at points where the ground state's bands lie at or near their edges, and where its own levels pointed to a narrower gap. So a place that symmetry doesn't fix is usually taken from those bands, and is only rough.", "HSE06 with spin–orbit coupling isn't set up here for magnets.", "Spin–orbit coupling, which is left out, splits a partly filled f shell, and may change this gap markedly.", "Coordinates of k are in the reciprocal axes of the conventional cell.", "The remaining notes are on the crystal's structure and ground state.", "A partly filled 5f shell has several states in r²SCAN, and a calculation can end in one that is up to 0.1 eV per atom above the lowest, with another gap and another ranking of the magnetic orders. In our tests, r²SCAN's volumes for metals with moments on plutonium ran from 6% too small to 10% too large. In our tests, r²SCAN put plutonium's dihalides, Pu₂Cl₅ and Pu₂Br₅ 50 to 150 meV per atom below mixtures of the metal and the trihalide. That is doubtful, since a study of the phase diagram of Pu and PuCl₃ found no lower chloride (Los Alamos report LADC-5728).", "The ground state's moments on plutonium are the spins alone, without the orbital moments that spin–orbit coupling brings. The real moments on plutonium, and their order, may be quite different, and in many such metals they vanish.", "DFT can miss strong correlation in the 5f bands of plutonium, so the real states at the Fermi level may be quite different.", "Without a U, r²SCAN+rVV10 can turn an insulating oxide or halide with moments into a metal.", "r²SCAN+rVV10 can give a metal moments that are too large, or that the real one lacks, and can choose the wrong order."], "caution": "The crystal's structure or ground state is in some doubt; see the notes after the results.", "values": {"band_gap_eV": 0.11, "gap_type": "indirect", "valence_top_at": "zone-boundary point k = (0.5, 0, 0.5)", "conduction_bottom_at": "near k = (0.5, 0.12, 0.5)", "least_direct_gap_eV": 0.15, "least_direct_gap_at": "near k = (0.5, 0.04, 0.33)", "band_gap_with_spin_orbit_eV": null}, "structure": {"cell": {"a": 7.736, "b": 4.187, "c": 13.494, "beta": 88.75}, "sites": [["Pu", "2e", 0.0643, 0.25, 0.1531], ["Pu", "2e", 0.5585, 0.25, 0.6553], ["Br", "2e", 0.1683, 0.25, 0.7715], ["Br", "2e", 0.1535, 0.25, 0.3701], ["Br", "2e", 0.45, 0.25, 0.1791], ["Br", "2e", 0.6657, 0.25, 0.4354], ["Br", "2e", 0.8027, 0.25, 0.9856]], "relaxed_in": "r²SCAN+rVV10", "starting_structure": "a guess, made by putting other elements into another crystal's structure, and relaxing or resizing it with learned potentials"}, "ground_state": {"method": "r²SCAN+rVV10", "program": "dft", "energy_above_hull_meV_per_atom": 0, "band_gap_eV": 0.0, "band_gap_with_spin_orbit_eV": 0.0, "magnetic_order": "ferromagnetic"}, "notes_on_the_results": {"notes": ["At their nearest, the two edges' k-points lie 0.19 Å⁻¹ apart.", "Both edges belong to the majority spin.", "The remaining notes are on the crystal's structure and ground state.", "The crystal's strongest bonds, judged by their lengths, formed layers before its relaxation, and now form a three-dimensional network.", "Spin–orbit coupling takes the ground state's density of states at the Fermi level from 0.86 to 1.19 per eV per atom. So large a change may come from a sharp peak, and is then unreliable."]}, "run_times": {"this_property": ["HSE06 single point with band energies, 3 runs (14 atoms, 32 k-points, spin-polarised): from 20 min (bands at 5 k-points) to 42 min (bands at 8 k-points) on 32 vCPUs (Intel Xeon), summing to 84 min.", "PBEsol+U single point, with its SCF unconverged (14 atoms, 6 k-points, spin-polarised): 1.9 min on 4 vCPUs (AMD EPYC).", "PBEsol+U single point, 2 runs (14 atoms, 6 k-points, spin-polarised): 2.4 to 3.0 min each on 4 vCPUs (AMD EPYC).", "PBEsol+U search for the lowest filling of the orbitals (14 atoms, 6 k-points, spin-polarised, light settings): 3.8 min on 4 vCPUs (AMD EPYC).", "Together these used 45 vCPU-hours."]}}